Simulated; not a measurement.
{"formula": "NaZrO(PO4)", "space_group": "C2/c", "property": "refractive index and optical absorption", "method": {"name": "r²SCAN by independent particles, moved to HSE06's gap, without excitons, local fields, phonons or spin–orbit coupling", "program": "dft", "known_error": "In our tests on 54 crystals with direct gaps over 1.2 eV, it missed the refractive index measured below the gap by 3% on average, while Abbe numbers were about a quarter too high, and absorption near the edge was often only half the measured."}, "notes": ["The remaining notes are on the crystal's structure and ground state.", "The gap in r²SCAN is typically 20 to 30% too narrow, by our tests."], "values": {"refractive_index_at_long_wavelengths": 1.73, "electronic_permittivity": 3.0, "refractive_index_at_589_nm": 1.76, "refractive_index_at_589_nm_by_polarisation": {"perpendicular to the bc plane": 1.69, "along b": 1.72, "along c": 1.86}, "birefringence_at_long_wavelengths": 0.149, "birefringence_at_589_nm": 0.162, "abbe_number": 46, "onset_of_direct_absorption_at_1_per_μm_eV": 6.28, "onset_above_band_gap_eV": 0.4, "onset_of_direct_absorption_at_10_per_μm_eV": 6.39, "direct_absorption_at_589_nm_per_μm": 0, "efficiency_of_an_ideal_solar_cell_0.5_μm_thick_by_direct_absorption_percent": 0.0}, "structure": {"cell": {"a": 6.943, "b": 8.746, "c": 7.46, "beta": 115.16}, "sites": [["Na", "4e", 0, 0.3318, 0.25], ["Zr", "4a", 0, 0, 0], ["P", "4e", 0, 0.6748, 0.25], ["O", "4e", 0, 0.0805, 0.25], ["O", "8f", 0.0876, 0.2239, 0.632], ["O", "8f", 0.1747, 0.4314, 0.8936]], "relaxed_in": "r²SCAN", "starting_structure": "a calculated one from the Alexandria database"}, "ground_state": {"method": "r²SCAN", "program": "dft", "energy_above_hull_meV_per_atom": 17, "magnetic_order": "none"}, "notes_on_the_results": {"notes": ["Every transition is moved up by 1.20 eV, which makes the least direct gap 5.90 eV, as in HSE06. That is also its band gap, to within 0.02 eV.", "The transition across r²SCAN's least direct gap, at Γ, is weak: its Kane energy 2|p|²/m is 0.04 eV, as a mean over polarisations. The first transition at that point whose mean Kane energy is 1 eV or more lies 0.88 eV higher.", "Direct absorption that is under 1 per μm, but can still matter in a thick piece, begins at the least direct gap of 5.90 eV.", "Some polarisation reaches 1 per μm at 6.01 eV, and at 6.47 eV all of them do, a spread of 0.46 eV. The first polarisation lies perpendicular to the bc plane and the last nearly perpendicular to the bc plane, 4° apart.", "Up to 13 eV, the mean ε₂, smoothed by 0.1 eV, has peaks of 4.8 at 7.2 eV and 3.2 at 11.3 eV.", "The onsets share the error of HSE06's gap. In our tests on crystals other than halides to which it gave 4 to 6 eV, HSE06 missed 14 measured band gaps by 0.4 eV on average, nearly always too narrow, and 28 edges of absorption by as much, either way."]}, "run_times": {"this_property": ["HSE06 single point with band energies (16 atoms, 30 k-points, bands at 3 k-points): 16 s on 16 vCPUs (Intel Xeon).", "r²SCAN single point with independent-particle optics (16 atoms, 100 k-points, 112 bands, k·p interpolation between the k-points): 58 s on 4 vCPUs (Intel Xeon).", "r²SCAN single point with independent-particle optics (16 atoms, 100 k-points, 1 k-point for the optics, 40 empty bands): 21 s on 4 vCPUs (Intel Xeon).", "Together these used 9.5 vCPU-minutes."]}}